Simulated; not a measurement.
{"film": "amorphous In–Ga–Zn oxide (In:Ga:Zn = 5:1:6)", "defect": "none", "method": "Plane-wave PAW DFT in VASP 6.6.1, with the potentials In_d, Ga_d_GW, Zn, O and H, at 450 eV, in a periodic amorphous cell of about 72 metal atoms, made self-consistent at the one k-point (¼, ¼, ¼). Each run begins with a rough one in PBEsol, which in a charged cell gives a BRMIX warning, as it starts from neutral atoms. Every run is a single point at a structure that r²SCAN relaxed in our DFT code, in a cell that a learned potential had quenched. r²SCAN and LAK are meta-GGAs, and HSE06 is a screened hybrid. A quadrupole coupling, as NMR sees it, is C_Q = eQV_zz/h, where V_zz is the largest principal value in size of the electric field gradient at the nucleus, with the atoms at rest and no spin. η is that tensor's asymmetry, from 0 to 1, and near 1 the sign of C_Q means little. Q is 2.85783 for ²H, −25.58 for ¹⁷O, 772 for ¹¹⁵In, 107 for ⁷¹Ga and 122 for ⁶⁷Zn, in mb (Pyykkö, Mol. Phys. 116, 1328, 2018), the last good to 8%. The cores are frozen, so their polarisation is left out. Semicore r²SCAN frees the s and p shells under the metals' d shells, with their _sv_GW potentials at 520 eV. In, Ga and Zn count as bonded to O within 2.65, 2.35 and 2.5 Å, and to H within 2.45, 2.2 and 2.25, and H to O within 1.3.", "film's_making": "The film is modelled by 7 cubic, periodic and stoichiometric cells of 162 atoms, with no surface and no hydrogen of their own. A learned potential cooled each from a melt, at 10 K/ps from 1,900 to 700 K, at no pressure. 1 more of this film's cells was dropped for beginning to crystallise. r²SCAN relaxed the cells to zero pressure, though a cube keeps a shear stress of about 1 GPa, and aged them: it put a vacancy (neutral, and +2) or a proton at each O, or a hydride beside each metal atom, relaxed, undid that and relaxed again, and kept any form that was over 0.04 eV lower with no O–O or metal–metal bond. A wider search can still find lower ones. A sputtered or ALD film isn't made so, and its structure may differ.", "known_errors": "Against PySCF's r²SCAN with all electrons in 11 small molecules, the gradients at In, Ga and Zn were on average 10 to 12% too small with the usual potentials, and 2 to 4% with semicore ones, which free the next s and p shells. With either they were about 4% too small at O, and 3% too large at H. In four cells of amorphous InGaZnO₄, semicore potentials raised In's by 10%, Ga's by 9% and Zn's by 4%. No value here is corrected for that. In five defects' cells with the usual potentials, a cutoff of 600 eV or four k-points moved an element's in r²SCAN by under 1% on average. No larger cell was tried, and no second code has repeated a film.", "lab_check": "Against seven measured couplings of Zn, Ga and O in crystalline oxides and hydroxides, r²SCAN's median miss was 20%, which misses our bar of 15%, LAK's 20% and HSE06's 18%. r²SCAN's were 20 to 26% too small at three Ga, 43% at the one Zn, and up to 17% too large at three O. With semicore potentials, which we tried afterwards, its median miss was 18%. We found none at In or H, or in a film.", "series": "Quadrupole couplings: perfect cells of amorphous In–Ga–Zn oxide (In:Ga:Zn = 5:1:6)", "cell": {"name": "cell 7", "atoms": "In30 Ga6 Zn36 O90", "side_Å": 12.73, "film's_density_g/cm³": 6.14}, "¹¹⁵In": {"columns": "the atom (and its neighbours), its shortest and longest bonds in Å, C_Q in MHz in r²SCAN, LAK, HSE06 and semicore r²SCAN, and η in r²SCAN", "rows": ["0 (5 O) 2.02 2.26 180 179 190 181 0.11", "1 (5 O) 2.10 2.23 169 167 180 196 0.79", "2 (5 O) 2.09 2.27 -172 -172 -181 -185 0.80", "3 (6 O) 2.07 2.34 187 185 196 212 0.23", "4 (5 O) 2.06 2.43 77 77 80 80 0.83", "5 (5 O) 2.05 2.40 -174 -173 -182 -179 0.40", "6 (5 O) 2.10 2.22 159 157 166 182 0.75", "7 (5 O) 2.03 2.48 303 301 320 318 0.53", "8 (6 O) 2.09 2.30 -167 -166 -176 -170 0.48", "9 (5 O) 2.06 2.38 -274 -271 -289 318 1.00", "10 (6 O) 2.03 2.52 219 219 231 228 0.29", "11 (6 O) 2.12 2.26 -121 -119 -128 -127 0.58", "12 (6 O) 2.11 2.19 78 78 83 90 0.63", "13 (6 O) 2.08 2.35 -199 -196 -211 -228 0.40", "14 (5 O) 2.06 2.23 -143 -143 -153 -173 0.59", "15 (6 O) 2.13 2.36 220 218 232 229 0.75", "16 (6 O) 2.09 2.40 -113 -111 -120 -133 0.44", "17 (5 O) 2.00 2.39 -395 -393 -418 431 0.96", "18 (6 O) 2.15 2.25 -145 -143 -156 -165 0.53", "19 (5 O) 2.09 2.26 255 252 266 273 0.96", "20 (5 O) 2.08 2.34 246 243 258 268 0.58", "21 (6 O) 2.09 2.26 121 121 127 132 0.43", "22 (7 O) 2.20 2.52 135 136 142 152 0.82", "23 (6 O) 2.12 2.32 225 223 235 242 0.18", "24 (6 O) 2.08 2.37 252 249 264 269 0.72", "25 (6 O) 2.11 2.36 169 168 180 179 0.90", "26 (5 O) 2.10 2.35 -218 -216 -232 -238 0.84", "27 (5 O) 2.03 2.52 249 246 260 268 0.62", "28 (5 O) 2.10 2.21 130 128 137 149 0.43", "29 (4 O) 2.02 2.15 270 266 288 291 0.57"], "mean_size_of_C_Q_MHz": {"all": {"r²SCAN": 192, "LAK": 191, "HSE06": 203, "semicore r²SCAN": 210}, "the 15 with 5 O": {"r²SCAN": 210, "LAK": 208, "HSE06": 221, "semicore r²SCAN": 229}, "the 13 with 6 O": {"r²SCAN": 170, "LAK": 169, "HSE06": 180, "semicore r²SCAN": 185}}}, "⁷¹Ga": {"columns": "the atom (and its neighbours), its shortest and longest bonds in Å, C_Q in MHz in r²SCAN, LAK, HSE06 and semicore r²SCAN, and η in r²SCAN", "rows": ["30 (4 O) 1.82 1.89 -13.9 -14.0 -14.6 -15.3 0.99", "31 (4 O) 1.81 1.89 -16.7 -16.6 -17.4 -18.1 0.74", "32 (4 O) 1.82 1.91 -16.3 -16.3 -17.0 -17.5 0.44", "33 (4 O) 1.84 1.85 13.7 13.7 14.2 15.0 0.64", "34 (4 O) 1.82 1.87 -6.3 -6.3 -6.6 -6.8 0.67", "35 (4 O) 1.80 1.85 -8.7 -8.7 -9.3 -9.4 0.74"], "mean_size_of_C_Q_MHz": {"all": {"r²SCAN": 12.6, "LAK": 12.6, "HSE06": 13.2, "semicore r²SCAN": 13.7}}}, "⁶⁷Zn": {"columns": "the atom (and its neighbours), its shortest and longest bonds in Å, C_Q in MHz in r²SCAN, LAK, HSE06 and semicore r²SCAN, and η in r²SCAN", "rows": ["36 (5 O) 1.98 2.16 19.5 20.0 19.7 20.1 0.68", "37 (4 O) 1.96 2.05 23.1 23.7 23.6 24.1 0.37", "38 (4 O) 1.91 2.01 21.0 21.5 21.2 22.3 0.66", "39 (4 O) 1.92 2.09 -21.9 -22.2 -22.9 -22.2 0.90", "40 (4 O) 1.93 2.02 25.4 25.9 26.0 26.7 0.56", "41 (5 O) 2.02 2.13 23.2 23.8 23.3 24.5 0.28", "42 (5 O) 1.89 2.37 -14.8 -15.0 -15.1 -14.5 0.40", "43 (4 O) 1.93 1.99 -19.6 -19.8 -20.6 -19.8 0.04", "44 (5 O) 1.92 2.40 11.3 11.6 11.6 11.7 0.98", "45 (5 O) 1.95 2.38 -14.8 -15.1 -15.4 -14.2 0.63", "46 (4 O) 1.95 2.02 -13.9 -14.1 -14.3 -14.2 0.28", "47 (4 O) 1.88 2.03 13.9 14.0 14.3 13.4 0.98", "48 (4 O) 1.98 2.00 -12.8 -13.1 -13.5 -13.2 0.86", "49 (4 O) 1.98 2.05 13.7 14.0 14.0 14.2 0.92", "50 (4 O) 1.90 2.08 -23.6 -24.0 -24.9 -25.0 0.58", "51 (4 O) 1.89 2.07 -17.7 -17.9 -18.1 -18.1 0.77", "52 (4 O) 1.93 2.01 -10.3 -10.5 -10.7 -11.5 0.54", "53 (4 O) 1.93 2.03 22.3 22.7 22.8 23.8 0.77", "54 (5 O) 2.05 2.35 -6.7 -7.0 -7.1 -7.4 0.81", "55 (4 O) 1.90 2.07 32.9 33.5 33.3 34.1 0.59", "56 (4 O) 1.94 1.99 20.5 20.8 20.7 21.5 0.43", "57 (4 O) 1.94 2.01 -11.5 -11.8 -12.0 -11.6 0.88", "58 (4 O) 1.94 1.99 13.2 13.5 13.4 13.4 0.33", "59 (4 O) 1.92 2.25 -32.3 -32.8 -33.5 -33.3 0.77", "60 (4 O) 1.94 2.17 25.0 25.5 25.6 26.0 0.91", "61 (4 O) 1.94 2.07 27.1 27.6 27.3 28.1 0.27", "62 (4 O) 1.91 2.13 19.1 19.4 19.7 19.2 0.86", "63 (4 O) 1.94 2.05 29.4 30.0 29.9 30.6 0.10", "64 (4 O) 1.89 2.04 20.6 21.0 21.2 20.7 0.72", "65 (4 O) 1.92 2.15 -23.1 -23.5 -24.0 -24.5 0.74", "66 (4 O) 1.91 2.12 42.2 42.9 42.6 44.6 0.74", "67 (4 O) 1.93 1.98 17.2 17.5 17.5 17.6 0.78", "68 (5 O) 1.95 2.29 -26.6 -27.2 -27.5 -27.0 0.78", "69 (5 O) 1.89 2.35 -29.6 -30.1 -30.9 -30.2 0.58", "70 (4 O) 1.91 2.01 18.6 18.8 18.9 19.4 0.87", "71 (6 O) 2.01 2.44 -21.4 -21.9 -22.0 -20.7 0.71"], "mean_size_of_C_Q_MHz": {"all": {"r²SCAN": 20.5, "LAK": 20.9, "HSE06": 21.1, "semicore r²SCAN": 21.2}, "the 27 with 4 O": {"r²SCAN": 21.2, "LAK": 21.6, "HSE06": 21.7, "semicore r²SCAN": 22.0}, "the 8 with 5 O": {"r²SCAN": 18.3, "LAK": 18.7, "HSE06": 18.8, "semicore r²SCAN": 18.7}}}, "¹⁷O": {"columns": "the atom (and its neighbours), its shortest and longest bonds in Å, C_Q in MHz in r²SCAN, LAK, HSE06 and semicore r²SCAN, and η in r²SCAN", "rows": ["72 (In2GaZn) 1.84 2.52 3.20 3.03 3.35 3.18 0.69", "73 (In3Zn) 2.01 2.22 1.64 1.50 1.75 1.62 0.43", "74 (InZn3) 2.01 2.21 -1.92 -1.79 -2.07 -1.93 0.80", "75 (In2Zn) 1.94 2.15 4.56 4.23 4.80 4.55 0.48", "76 (In3Zn) 1.98 2.28 -1.57 -1.37 -1.75 -1.55 0.57", "77 (In3Zn) 1.98 2.25 1.98 1.77 2.15 1.97 0.08", "78 (In2Zn4) 2.13 2.35 2.09 2.02 2.19 2.09 0.79", "79 (InZn3) 1.89 2.12 3.18 3.00 3.32 3.16 0.84", "80 (In2Zn) 1.94 2.13 4.50 4.14 4.77 4.50 0.61", "81 (InZn3) 1.96 2.22 2.10 2.01 2.14 2.08 0.46", "82 (In2GaZn) 1.86 2.48 2.85 2.65 3.06 2.84 0.50", "83 (InZn3) 1.93 2.37 3.13 2.98 3.24 3.13 0.77", "84 (GaZn2) 1.80 1.96 2.56 2.34 2.69 2.57 0.74", "85 (In3Ga) 1.89 2.26 -1.80 -1.66 -1.91 -1.81 0.77", "86 (In2Zn2) 2.02 2.23 3.56 3.35 3.73 3.56 0.58", "87 (In3Zn) 1.97 2.21 -1.68 -1.60 1.71 -1.67 0.98", "88 (GaZn3) 1.86 2.11 -2.50 -2.39 -2.63 -2.51 0.88", "89 (InGaZn) 1.80 2.07 4.95 4.58 5.17 4.95 0.66", "90 (In3Zn) 2.04 2.36 -2.56 2.31 -2.83 -2.56 0.92", "91 (InGaZn2) 1.85 2.14 -1.64 -1.60 1.76 1.65 0.99", "92 (In2Zn2) 1.93 2.27 2.15 2.10 2.13 2.13 0.51", "93 (In3Zn) 2.02 2.32 3.09 2.91 3.28 3.09 0.15", "94 (In2Zn) 1.96 2.11 -5.01 -4.70 -5.26 -4.99 0.93", "95 (InZn2) 1.94 2.15 -3.35 -3.16 -3.54 -3.34 0.64", "96 (In2Zn2) 1.98 2.35 2.23 2.09 2.37 2.23 0.79", "97 (In3Ga) 1.88 2.34 3.57 3.34 3.72 3.56 0.55", "98 (In3Zn) 2.01 2.23 -2.24 -2.15 -2.35 -2.23 0.22", "99 (In2GaZn) 1.82 2.19 -2.10 -1.95 -2.23 -2.11 0.91", "100 (In3Zn) 2.00 2.34 3.11 2.93 3.28 3.11 0.58", "101 (In2Zn2) 2.03 2.44 -2.47 -2.30 -2.64 -2.46 0.75", "102 (In2Zn2) 2.02 2.13 3.04 2.87 3.22 3.03 0.42", "103 (In4) 2.09 2.37 2.91 2.81 2.99 2.90 0.38", "104 (InZn3) 1.95 2.09 1.78 1.70 1.86 1.79 0.88", "105 (In2Zn) 1.91 2.12 5.31 4.95 5.55 5.31 0.22", "106 (In2Zn2) 1.95 2.25 -1.99 -1.85 -2.08 -1.98 0.84", "107 (In2Zn) 1.94 2.24 3.15 2.96 3.30 3.13 0.28", "108 (In3Zn) 2.00 2.23 2.14 2.02 2.29 2.13 0.28", "109 (In2Zn) 1.94 2.22 2.52 2.40 -2.69 2.52 0.96", "110 (In3) 2.06 2.12 5.05 4.54 5.41 5.04 0.29", "111 (In3Zn) 2.03 2.35 -3.29 -3.00 -3.52 -3.28 0.56", "112 (In2Zn2) 1.92 2.16 2.46 2.30 2.59 2.46 0.35", "113 (In3Zn) 1.95 2.44 3.93 3.75 4.03 3.89 0.58", "114 (In3Ga) 1.87 2.39 2.73 2.55 2.89 2.72 0.76", "115 (In2Zn2) 1.94 2.25 -3.30 -3.16 -3.49 -3.29 0.63", "116 (InZn3) 1.95 2.35 3.77 3.52 3.99 3.76 0.70", "117 (InZn3) 1.91 2.05 -2.98 -2.78 -3.16 -2.97 0.16", "118 (Zn4) 1.91 2.00 -2.07 -2.00 -2.15 -2.06 0.18", "119 (In3Ga) 1.87 2.43 -3.72 -3.49 -3.90 -3.69 0.69", "120 (In2Zn) 1.97 2.06 6.32 5.86 6.61 6.30 0.27", "121 (In2Ga) 1.82 2.16 5.66 5.21 5.93 5.67 0.43", "122 (In2Zn2) 1.99 2.20 2.15 2.06 2.26 2.15 0.42", "123 (In2Zn2) 2.08 2.16 2.67 2.52 2.83 2.66 0.38", "124 (In3Zn) 2.08 2.40 3.61 3.38 3.84 3.60 0.08", "125 (In3Zn) 1.90 2.40 3.05 2.79 3.26 3.04 0.24", "126 (In3Zn) 1.96 2.22 3.52 3.27 3.70 3.50 0.48", "127 (Zn4) 1.89 2.04 1.70 1.62 1.76 1.70 0.10", "128 (Ga2Zn) 1.81 1.95 5.42 4.99 5.67 5.43 0.73", "129 (InZn2) 1.94 2.12 3.68 3.51 3.82 3.67 0.91", "130 (InGaZn2) 1.89 2.20 -1.92 -1.86 -1.95 -1.94 0.31", "131 (InZn3) 1.96 2.16 -2.30 -2.11 -2.50 -2.28 0.74", "132 (In2Zn2) 1.92 2.31 2.70 2.50 2.91 2.70 0.30", "133 (InZn3) 1.99 2.38 -3.54 -3.30 3.75 -3.53 0.99", "134 (InZn3) 1.90 2.38 -2.65 -2.54 -2.73 -2.65 0.26", "135 (In2Ga) 1.85 2.10 5.79 5.33 6.08 5.79 0.26", "136 (GaZn3) 1.91 2.05 2.57 2.48 2.63 2.57 0.64", "137 (In2Zn2) 2.05 2.24 4.82 4.61 5.01 4.80 0.68", "138 (InZn3) 1.93 2.20 2.33 2.18 2.45 2.33 0.69", "139 (InGaZn2) 1.86 2.25 3.77 3.64 3.86 3.77 0.92", "140 (GaZn2) 1.84 2.03 2.45 2.27 2.55 2.45 0.52", "141 (In2Zn2) 1.98 2.52 3.25 3.05 3.41 3.24 0.77", "142 (In3Zn) 2.19 2.27 2.96 2.79 3.16 2.97 0.33", "143 (In2Zn2) 1.99 2.27 -2.98 -2.96 -3.10 -2.96 0.81", "144 (GaZn3) 1.82 2.09 -3.62 -3.45 -3.76 -3.63 0.63", "145 (InZn3) 1.89 2.16 -2.76 -2.66 -2.79 -2.74 0.12", "146 (InZn3) 1.94 2.13 -1.22 -1.13 -1.27 -1.22 0.89", "147 (In2Zn) 1.91 2.16 4.12 3.71 4.39 4.11 0.64", "148 (InZn3) 1.92 2.14 -1.95 -1.89 2.02 -1.93 0.95", "149 (In2Ga) 1.84 2.21 -5.55 -5.20 -5.78 -5.54 0.87", "150 (InZn3) 1.89 2.07 -1.53 -1.44 -1.67 -1.52 0.42", "151 (In2Zn2) 1.98 2.25 -1.40 -1.39 -1.44 -1.40 0.70", "152 (In2Zn2) 2.01 2.18 -2.48 -2.28 -2.70 -2.46 0.33", "153 (InZn3) 1.96 2.14 2.65 2.54 2.72 2.65 0.48", "154 (In2Zn2) 2.01 2.16 -2.06 -1.95 -2.16 -2.05 0.51", "155 (In3Zn) 2.09 2.20 -3.07 -2.88 -3.27 -3.07 0.36", "156 (In2Zn2) 1.92 2.52 3.58 3.30 3.79 3.58 0.32", "157 (InGaZn) 1.82 2.10 4.19 3.80 4.46 4.20 0.63", "158 (In2GaZn) 1.85 2.28 -1.91 -1.76 -2.04 -1.92 0.52", "159 (InGaZn) 1.85 2.14 4.41 4.05 4.61 4.42 0.48", "160 (In3Zn) 2.01 2.36 -1.63 -1.55 -1.72 -1.62 0.24", "161 (In2Zn2) 1.92 2.40 4.71 4.42 4.90 4.71 0.37"], "mean_size_of_C_Q_MHz": {"all": {"r²SCAN": 3.05, "LAK": 2.85, "HSE06": 3.2, "semicore r²SCAN": 3.04}, "the 20 with 3 metals": {"r²SCAN": 4.43, "LAK": 4.1, "HSE06": 4.65, "semicore r²SCAN": 4.42}, "the 69 with 4 metals": {"r²SCAN": 2.66, "LAK": 2.51, "HSE06": 2.8, "semicore r²SCAN": 2.65}}}, "run_times": ["r²SCAN ground state, with core levels and field gradients, in VASP (162 atoms): 623 s on 16 vCPUs (Intel Xeon).", "LAK ground state, with core levels and field gradients, in VASP (162 atoms): 744 s on 16 vCPUs (AMD EPYC).", "HSE06 ground state, with core levels and field gradients, in VASP (162 atoms): 2,351 s on 16 vCPUs (Intel Xeon).", "semicore r²SCAN ground state, with core levels and field gradients, in VASP (162 atoms): 1,684 s on 16 vCPUs (AMD EPYC)."]}